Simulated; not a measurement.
{"formula": "Cr5As", "space_group": "C2/m", "property": "magnetocrystalline anisotropy and orbital moments", "method": {"name": "r²SCAN with spin–orbit coupling, in the projected form, by second variation, summed by tetrahedra, without the spins' canting", "program": "dft", "known_error": "On 20 ferromagnetic metals in our tests, given their measured structures and orders, it had the measured easy direction for 16 and the anisotropy constant within a factor of two for 10, but another order can reverse its sign. r²SCAN has no unique form for spins that can tilt. On 60 random magnets with small cells, in the DFT code but with smearing, older PAW data and coarser k-meshes, the spin–orbit part in its multicollinear form, which we trust less, differed from the projected form's by a median of 21%, and had the other sign for 6."}, "notes": ["The anisotropy is for 0 K, and includes the dipolar energy. We haven't tested the orbital moments against measurements.", "The remaining notes are on the crystal's structure and ground state.", "r²SCAN puts the magnetic metals Cr, Fe and Co too low in energy beside many of their compounds, so one that has been made can seem unstable, most of all where that element is among its competing phases.", "r²SCAN can give a metal moments that are too large, or that the real one lacks, and can choose the wrong order.", "r²SCAN's large moments on Cr made several metals' volumes over 5% too large in our tests."], "values": {"anisotropy_constant_MJ_per_m3": 0.062, "anisotropy_energy_meV_per_magnetic_atom": 0.0065, "easy_axis": "[−0.02 0 1]", "hard_axis": "[1 0 0.54]", "direction_is_clear_of_the_k_point_error": true, "orbital_moments_μB": {"spins along [−0.02 0 1]": {"Cr1": -0.014, "Cr2": -0.007, "Cr3": -0.009}, "spins along b": {"Cr1": -0.011, "Cr2": -0.011, "Cr3": -0.012}}}, "structure": {"cell": {"a": 9.205, "b": 3.349, "c": 5.793, "beta": 108.48}, "sites": [["Cr", "2a", 0, 0, 0], ["Cr", "4i", 0.3317, 0, 0.666], ["Cr", "4i", 0.3323, 0, 0.1657], ["As", "2c", 0, 0, 0.5]], "relaxed_in": "r²SCAN", "starting_structure": "a calculated one from the Alexandria database"}, "ground_state": {"method": "r²SCAN", "program": "dft", "energy_above_hull_meV_per_atom": 170, "magnetic_order": "antiferromagnetic"}, "notes_on_the_results": {"notes": ["In the calculated order, spins are opposed in all of the Cr2–Cr2 pairs at 2.63 Å and in all of the Cr3–Cr3 pairs at 2.63 Å. An element's sites are numbered as they come in the structure. The real crystal's pattern can be another.", "Spin–orbit coupling is added to the collinear state by second variation. In r²SCAN the spin moments within atomic spheres are Cr1 ±3.06, Cr2 ±3.02, Cr3 ±2.95, As ±0.12 μB.", "The easiest direction is [−0.02 0 1]. Spins along b cost 0.0065 meV per magnetic atom more, and along [1 0 0.54], the hardest, 0.0248. The barrier between the first two is K = 0.062 MJ/m³, to within about 0.016 from the k-points and how they are summed.", "In meV per magnetic atom, the energy along b less that along [−0.02 0 1] is made of −0.0310 from spin–orbit coupling in second variation with smearing, −0.0003 from removing the smearing and +0.0379 from the dipolar fields between the atoms (without a sample's shape). Half the change in each element's spin–orbit energy is Cr −0.0210, As −0.0097. That splits what two elements cause together equally between them, and would add up to the first part if second order were exact.", "Orbital moments are means over a site's atoms, projected on orthogonalised (Löwdin) atomic orbitals, in second variation, and positive where parallel to the atom's spin.", "The dipolar part is summed over the spin density of the run without spin–orbit coupling. It leaves out each atom's field on itself, taking an atom to be all the points that lie nearest to it. With touching spheres as the atoms, it would be +0.0399 meV per magnetic atom, in place of +0.0379.", "In its projected form, r²SCAN sees the spin density only along the direction that is being tested, so a tilt of the spins away from that direction has no exchange field. Symmetry lets the spins cant when they lie along some of these directions. The projected form leaves out the energy of that canting, which can exceed the whole anisotropy, and reverse its sign.", "The finest k-mesh has 2,016 points. The directions' energies are summed on it by tetrahedra, which have no smearing but converge more slowly with the k-mesh. The density, the spin and orbital moments and the elements' shares have a Gaussian smearing of 0.1 eV. The PAW data and the cutoff, of 528 eV, are the defaults of the DFT code."]}, "run_times": {"this_property": ["r²SCAN single point (12 atoms, 252 k-points, spin-polarised): 16 s on 8 vCPUs (Intel Xeon).", "NumPy and SciPy, dipolar sum over the spin density: 3 s on 8 vCPUs (Intel Xeon).", "r²SCAN single point with force-theorem magnetic anisotropy, continued from the converged state (12 atoms, 252 k-points, 2,016-point k-mesh for the non-self-consistent bands, spin-polarised): 4.9 min on 8 vCPUs (Intel Xeon).", "Together these used 42 vCPU-minutes."]}}